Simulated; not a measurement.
{"formula": "La5CuS8", "space_group": "I-4", "property": "electric field gradients and quadrupole couplings", "method": {"name": "r²SCAN", "program": "dft", "known_error": "In our tests on 74 crystals, 83 quadrupole couplings of various elements lay typically 10% from the measured ones, and within 25% four times in five, though small ones can be far off."}, "notes": ["The gradients are for atoms at rest. Vzz is the tensor's principal value of largest size. A coupling is the size of eQVzz/h, for the isotope's tabulated quadrupole moment Q (Stone, IAEA, INDC(NDS)-0833, 2021). A site's number counts its element's sites in the structure's order.", "The remaining notes are on the crystal's structure and ground state.", "r²SCAN puts Cu's and Ag's filled d levels too high, so such a compound's gap is typically 0.6 to 1.1 eV too narrow, and can close."], "caution": "Some of these results are doubtful; see the notes after them.", "values": {"sites": {"La1": {"Vzz_1e21_V_per_m2": 6.64, "asymmetry": 0.0, "isotope": "139La", "quadrupole_coupling_size_MHz": 33.1, "highest_NQR_line_MHz": 7.09}, "La2": {"Vzz_1e21_V_per_m2": 9.48, "asymmetry": 0.29, "isotope": "139La", "quadrupole_coupling_size_MHz": 47.2, "highest_NQR_line_MHz": 10.0}, "Cu": {"Vzz_1e21_V_per_m2": 3.78, "asymmetry": 0.0, "Vzz_axis": "along c", "isotope": "63Cu", "quadrupole_coupling_size_MHz": 20.1, "highest_NQR_line_MHz": 10.0}, "S1": {"Vzz_1e21_V_per_m2": -3.64, "asymmetry": 0.87, "isotope": "33S", "quadrupole_coupling_size_MHz": 6.1, "highest_NQR_line_MHz": 3.41}, "S2": {"Vzz_1e21_V_per_m2": -2.01, "asymmetry": 0.31, "isotope": "33S", "quadrupole_coupling_size_MHz": 3.38, "highest_NQR_line_MHz": 1.72}}}, "structure": {"cell": {"a": 8.612, "c": 8.863}, "sites": [["La", "2a", 0, 0, 0], ["La", "8g", 0.1329, 0.2497, 0.6167], ["Cu", "2c", 0, 0.5, 0.25], ["S", "8g", 0.062, 0.1955, 0.2934], ["S", "8g", 0.0787, 0.3163, 0.9295]], "relaxed_in": "r²SCAN", "starting_structure": "a calculated one from the Alexandria database"}, "ground_state": {"method": "r²SCAN", "program": "dft", "energy_above_hull_meV_per_atom": 103, "magnetic_order": "none"}, "notes_on_the_results": {"notes": ["By Löwdin's projections, Cu's d orbitals hold 9.88 electrons, and dxy + dx²−y² − (dxz + dyz)/2 − dz² is −0.02, with z along the axis of Vzz. These counts move charge from anions to cations, so they compare only between sites with like neighbours, and to about 0.03 electron. A positive imbalance makes Vzz more positive, but uneven p orbitals, which aren't counted, often outweigh it.", "Where the asymmetry is near 1, Vzz's sign and axis say little."]}, "run_times": {"this_property": ["r²SCAN single point with electric field gradients (14 atoms, 108 k-points): 20 s on 4 vCPUs (AMD EPYC).", "r²SCAN single point (14 atoms, 108 k-points): 30 s on 4 vCPUs (AMD EPYC).", "Together these used 3.3 vCPU-minutes."]}}